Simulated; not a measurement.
{"formula": "MgZn4Se5", "space_group": "P3m1", "property": "spin–orbit splittings at the band edges", "method": {"name": "r²SCAN with spin–orbit coupling", "program": "dft", "known_error": "In our tests on 11 semiconductors with no atom heavier than tellurium, r²SCAN's split-off energies were typically 5% under the measured ones (in Carrier and Wei, arXiv:cond-mat/0403409), while its gaps are usually too narrow, and its spin splittings have had only one test against measurement (Sakano et al., arXiv:1205.3005)."}, "notes": ["The bands, and so the gap, were made self-consistent with spin–orbit coupling, with no atom moved.", "The remaining notes are on the crystal's structure and ground state.", "The gap in r²SCAN is typically 20 to 30% too narrow, by our tests."], "structure": {"cell": {"a": 4.038, "c": 33.209}, "sites": [["Mg", "1a", 0, 0, 0], ["Mg", "1a", 0, 0, 0.2048], ["Zn", "1a", 0, 0, 0.4056], ["Zn", "1a", 0, 0, 0.6024], ["Zn", "1a", 0, 0, 0.7992], ["Zn", "1b", "1/3", "2/3", 0.1023], ["Zn", "1b", "1/3", "2/3", 0.3073], ["Zn", "1b", "1/3", "2/3", 0.504], ["Zn", "1b", "1/3", "2/3", 0.7008], ["Zn", "1b", "1/3", "2/3", 0.8974], ["Se", "1a", 0, 0, 0.127], ["Se", "1a", 0, 0, 0.3315], ["Se", "1a", 0, 0, 0.5283], ["Se", "1a", 0, 0, 0.7251], ["Se", "1a", 0, 0, 0.9222], ["Se", "1b", "1/3", "2/3", 0.0285], ["Se", "1b", "1/3", "2/3", 0.2334], ["Se", "1b", "1/3", "2/3", 0.4299], ["Se", "1b", "1/3", "2/3", 0.6267], ["Se", "1b", "1/3", "2/3", 0.8234]], "relaxed_in": "r²SCAN", "starting_structure": "a calculated one from the Alexandria database"}, "values": {"r²SCAN_gap_without_the_coupling_eV": 1.99, "r²SCAN_gap_with_the_coupling_eV": 1.87, "valence_top_at": "Γ", "conduction_bottom_at": "Γ", "valence_spin_splitting_meV": 0, "valence_spin_splitting_coefficient_α_eV_Å": "under 0.05", "conduction_spin_splitting_meV": 0, "conduction_spin_splitting_coefficient_α_eV_Å": "under 0.05"}, "ground_state": {"method": "r²SCAN", "program": "dft", "energy_above_hull_meV_per_atom": 14, "magnetic_order": "none"}, "notes_on_the_results": {"notes": ["Without the coupling, neither edge is a threefold level that lies clear of the other bands, so no split-off energy is given.", "Spins at the valence edge: the band's two branches lie within 1 meV of each other. Near Γ they have no splitting that is linear in k, or one with a coefficient under 0.05 eV Å.", "Spins at the conduction edge: the band's two branches lie within 1 meV of each other. Near Γ they have no splitting that is linear in k, or one with a coefficient under 0.05 eV Å."]}, "run_times": {"this_property": ["r²SCAN+SOC single point with band energies (20 atoms, 36 k-points, with a search for the band edges): 17 min on 16 vCPUs (AMD EPYC)."]}}